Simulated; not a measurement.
{"material": "Nb₂AlC on InGaAs₂(001)", "family": "metallic compounds on III–V and II–VI semiconductors", "design": {"semiconductor": "InGaAs2", "face": "(001)", "contact": "Nb2AlC"}, "name": "Nb₂AlC on InGaAs₂(001)", "semiconductor": "InGaAs2", "semiconductor_face": "(001)", "contact": "Nb2AlC", "contact_structure": "MAX phase", "contact_space_group": "P6_3/mmc", "spin": "none, so any magnetic order is left out", "terminating_element": null, "segregated_element": null, "method": "Periodic cells of alternating semiconductor and contact, each with two interfaces and its own orientation of the contact, which takes the strain. The learned potential PET-MAD chose each cell's endings and arrangement. Our DFT code then relaxed all but the semiconductor's middle in r²SCAN (PAW, 480 eV). A barrier joins r²SCAN's Fermi level to the bulk's HSE06 band edges through the electrostatic potential in that middle, with spin–orbit coupling in the valence edge. It and the interface energy are means of the cell's two interfaces. The interface energy is against the bulk semiconductor and the strained contact, whose strain energy is the learned potential's, at the chemical potentials given, which are in the middle of any range that is left free, and against the pure element for any added atoms. That with no reservoir has each cell at the potentials that favour it least, of those that the two crystals allow with the difference between the two mixed elements held as given. A relaxation has settled once its forces are under 0.12 eV/Å and the next step promises under 0.03 eV, or once they are under 0.35 eV/Å and two steps have gained under 0.03 eV.", "check_against_measurements": {"summary": "This method failed its comparison with measurements on such contacts. Against 47 published barriers of cleanly laid contacts on III–V crystals, nearly all pure metals and two on an antimony-covered face, it was 0.30 eV off (root mean square), and 0.19 eV too low on average. The difference between two contacts on one crystal was 0.22 eV off, which is worse than the 0.17 eV of predicting none, though the difference between two semiconductors under one metal did beat that. These compounds, the ordered alloys and interface energies are unchecked. So these values are this method's, and aren't known to be a real contact's.", "properties": {}}, "notes": ["with one cell, the barrier is that of the arrangement found, and another search could give a different one", "arsenic's chemical potential is against its layers as r²SCAN relaxed them, which lie much further apart than in grey arsenic", "every interface is clean and at 0 K; the search lets the outer 3 to 4 Å of each crystal mix, which for a reactive metal can take up most or all of the contact, as that may be only 11 Å thick", "the search is short and can miss the lowest arrangement, and the barriers have no image lowering or band bending", "the k-mesh is shifted to leave out the zone's centre, so states at a band's very edge aren't sampled; a negative barrier means that the Fermi level lies in the band, and its size is rough", "VASP supplied the band edges' small steps from the k-mesh to the true extrema, and the spin–orbit shift", "the two mixed elements' chemical potentials differ as the energies of formation of InAs and GaAs do, or as nearly as the contact allows", "InGaAs₂ is an ordered crystal, which stands for the alloy with equal parts"], "caution": "Some of these results are doubtful; see the notes after them.", "electron_barrier_eV": -0.23, "hole_barrier_eV": 0.75, "hse06_band_gap_eV": 0.52, "interface_energy_J_per_m2": 0.65, "interface_energy_with_no_reservoir_J_per_m2": 1.61, "values_are": "means over the cells", "cells_without_a_result": 0, "barrier_standard_error_eV": 0.14, "barrier_standard_error_is": "from the 0.14 eV by which such a contact's cells usually scatter", "chemical_potentials_against_the_elements_eV": {"In": -0.36, "Ga": -0.49, "As": -0.36, "Nb": -0.42, "Al": -0.83, "C": -0.83}, "cells": [{"contact_face": "(0001)", "contact_strains_percent": [5.2, -1.8], "area_angstrom2": 103.5, "formula": "C48Al36As48Ga24In22Nb98", "electron_barrier_eV": -0.23, "hole_barrier_eV": 0.75, "interface_energy_J_per_m2": 0.65, "rough_electron_barriers_at_the_semiconductors_upper_and_lower_faces_from_the_field_in_its_middle_eV": [-0.16, -0.3], "depth_of_the_deepest_atom_whose_bonding_differs_from_the_bulks_angstrom": 5.9, "k_mesh": [4, 2, 1], "largest_force_eV_per_angstrom": 0.119, "relaxation_settled": true, "thickest_mixed_layer_angstrom": 0.7, "contact_atoms": 182, "contact_atoms_over_3.6_angstrom_from_the_semiconductors": 148, "structure_from_the_learned_potential": {"lattice_angstrom": [[4.154, 8.308, 0.0], [-8.308, 8.308, 0.0], [5.528, 0.16, 48.362]], "species": ["Nb", "Nb", "Nb", "Nb", "Nb", "Nb", "Nb", "Nb", "Nb", "Nb", "Nb", "Nb", "C", "C", "C", "C", "C", "C", "C", "C", "C", "C", "C", "C", "Nb", "Nb", "Nb", "Nb", "Nb", "Nb", "Nb", "Nb", "Nb", "Nb", "Nb", "Nb", "As", "As", "As", "As", "As", "As", "In", "Nb", "Nb", "In", "In", "Ga", "Ga", "Ga", "Ga", "Ga", "Ga", "As", "As", "As", "As", "As", "As", "In", "In", "In", "In", "In", "In", "As", "As", "As", "As", "As", "As", "Ga", "Ga", "Ga", "Ga", "Ga", "Ga", "As", "As", "As", "As", "As", "As", "In", "In", "In", "In", "In", "In", "As", "As", "As", "As", "As", "As", "Ga", "Ga", "Ga", "Ga", "Ga", "Ga", "As", "As", "As", "As", "As", "As", "In", "In", "In", "In", "In", "In", "As", "As", "As", "As", "As", "As", "Ga", "Ga", "Ga", "Ga", "Ga", "In", "Ga", "As", "As", "As", "As", "As", "As", "Nb", "Nb", "Nb", "Nb", "Nb", "Nb", "Nb", "Nb", "Nb", "Nb", "Nb", "Nb", "C", "C", "C", "C", "C", "C", "C", "C", "C", "C", "C", "C", "Nb", "Nb", "Nb", "Nb", "Nb", "Nb", "Nb", "Nb", "Nb", "Nb", "Nb", "Nb", "Al", "Al", "Al", "Al", "Al", "Al", "Al", "Al", "Al", "Al", "Al", "Al", "Nb", "Nb", "Nb", "Nb", "Nb", "Nb", "Nb", "Nb", "Nb", "Nb", "Nb", "Nb", "C", "C", "C", "C", "C", "C", "C", "C", "C", "C", "C", "C", "Nb", "Nb", "Nb", "Nb", "Nb", "Nb", "Nb", "Nb", "Nb", "Nb", "Nb", "Nb", "Al", "Al", "Al", "Al", "Al", "Al", "Al", "Al", "Al", "Al", "Al", "Al", "Nb", "Nb", "Nb", "Nb", "Nb", "Nb", "Nb", "Nb", "Nb", "Nb", "Nb", "Nb", "C", "C", "C", "C", "C", "C", "C", "C", "C", "C", "C", "C", "Nb", "Nb", "Nb", "Nb", "Nb", "Nb", "Nb", "Nb", "Nb", "Nb", "Nb", "Nb", "Al", "Al", "Al", "Al", "Al", "Al", "Al", "Al", "Al", "Al", "Al", "Al"], "cartesian_positions_angstrom": [[-2.57, 13.047, -13.949], [-5.3, 7.553, -13.942], [-0.847, 10.319, -13.971], [-4.269, 15.846, -13.951], [-1.856, 2.042, -13.988], [-3.943, 10.311, -13.916], [-2.204, 7.546, -13.961], [-3.578, 4.774, -13.948], [-5.651, 13.066, -13.925], [0.903, 7.552, -13.97], [-7.024, 10.329, -13.925], [-0.454, 4.8, -13.937], [-6.829, 6.598, -12.789], [-0.957, 12.124, -12.741], [-3.706, 6.626, -12.731], [-2.335, 9.348, -12.706], [-0.238, 1.094, -12.745], [-5.444, 9.35, -12.686], [2.528, 6.587, -12.743], [-4.061, 12.126, -12.662], [0.75, 9.423, -12.779], [-0.609, 6.642, -12.743], [-1.982, 3.895, -12.728], [1.144, 3.869, -12.693], [-5.257, 5.644, -11.601], [2.363, 8.499, -11.654], [-4.152, 13.973, -11.487], [-6.96, 8.381, -11.52], [-0.42, 2.906, -11.576], [-3.798, 8.44, -11.458], [0.676, 11.2, -11.548], [-2.437, 11.171, -11.433], [-0.73, 8.468, -11.492], [-2.095, 5.769, -11.492], [-5.565, 11.182, -11.44], [1.005, 5.728, -11.484], [-6.549, 6.672, -9.509], [-1.915, 1.943, -9.615], [-5.847, 13.029, -9.594], [-0.662, 10.434, -9.455], [-3.993, 10.307, -9.328], [-0.529, 6.039, -9.278], [-3.782, 5.906, -9.09], [-2.208, 12.48, -8.851], [-2.099, 8.315, -9.048], [-7.419, 10.322, -9.091], [3.17, 7.384, -9.192], [-0.065, 12.464, -7.11], [-4.118, 8.123, -7.309], [-4.481, 12.53, -7.486], [0.104, 0.254, -7.142], [-0.087, 4.094, -7.53], [0.12, 8.308, -7.532], [-2.212, 12.441, -5.951], [-6.128, 8.286, -5.918], [1.937, 4.17, -5.944], [2.075, 8.356, -5.936], [-2.076, 4.119, -5.98], [-1.989, 8.321, -5.984], [-2.077, 10.385, -4.323], [-2.077, 14.54, -4.323], [-6.231, 10.385, -4.323], [2.077, 6.231, -4.323], [2.077, 10.385, -4.323], [-2.077, 6.231, -4.323], [0.0, 10.385, -2.726], [-4.154, 6.231, -2.726], [-4.154, 10.385, -2.726], [-4.154, 14.54, -2.726], [0.0, 2.077, -2.726], [0.0, 6.231, -2.726], [0.0, 12.462, -1.363], [-4.154, 8.308, -1.363], [-4.154, 12.462, -1.363], [0.0, 0.0, -1.363], [0.0, 4.154, -1.363], [0.0, 8.308, -1.363], [-2.077, 12.462, 0.0], [-6.231, 8.308, 0.0], [2.077, 4.154, 0.0], [2.077, 8.308, 0.0], [-2.077, 4.154, 0.0], [-2.077, 8.308, 0.0], [-2.077, 10.385, 1.597], [-2.077, 14.54, 1.597], [-6.231, 10.385, 1.597], [2.077, 6.231, 1.597], [2.077, 10.385, 1.597], [-2.077, 6.231, 1.597], [0.0, 10.385, 3.195], [-4.154, 6.231, 3.195], [-4.154, 10.385, 3.195], [-4.154, 14.54, 3.195], [0.0, 2.077, 3.195], [0.0, 6.231, 3.195], [0.0, 12.462, 4.557], [-4.154, 8.308, 4.557], [-4.154, 12.462, 4.557], [0.0, 0.0, 4.557], [0.0, 4.154, 4.557], [0.0, 8.308, 4.557], [-2.095, 12.432, 5.932], [-6.24, 8.305, 5.945], [2.064, 4.181, 5.923], [2.112, 8.376, 5.931], [-2.052, 4.105, 5.993], [-2.089, 8.256, 5.882], [-2.073, 10.306, 7.462], [2.142, 6.292, 7.475], [-6.311, 10.414, 7.5], [-6.202, 6.205, 7.516], [-1.989, 6.228, 7.53], [1.993, 10.36, 7.688], [-4.205, 10.282, 9.031], [-4.101, 5.98, 9.064], [0.102, 6.78, 9.068], [-4.14, 14.519, 9.142], [-0.147, 10.088, 9.198], [0.053, 2.33, 9.27], [0.278, 4.646, 10.056], [-4.37, 8.135, 10.169], [-4.064, 12.36, 10.318], [-0.024, 12.158, 10.426], [0.103, 8.308, 11.229], [3.311, 7.502, 11.368], [0.631, 1.982, 11.655], [2.214, 4.513, 11.714], [1.61, 10.635, 11.792], [-2.03, 12.424, 11.796], [-6.144, 7.679, 11.817], [-2.695, 7.933, 11.866], [-1.323, 4.937, 11.885], [1.66, 8.643, 13.65], [-0.081, 11.417, 13.725], [-2.773, 5.903, 13.723], [0.342, 5.8, 13.731], [-1.814, 14.183, 13.753], [-7.633, 8.61, 13.772], [-4.513, 8.601, 13.781], [-1.103, 3.072, 13.808], [-4.942, 14.106, 13.836], [-1.393, 8.652, 13.828], [-3.137, 11.383, 13.85], [-6.275, 11.366, 13.851], [-1.279, 6.784, 14.93], [-2.708, 4.015, 14.95], [-4.428, 6.801, 14.96], [1.832, 6.786, 14.959], [-0.971, 1.211, 14.974], [0.132, 9.592, 14.973], [-3.388, 15.076, 14.991], [0.448, 4.012, 14.986], [-6.151, 9.513, 15.022], [-3.007, 9.547, 15.022], [-1.675, 12.329, 15.033], [-4.756, 12.294, 15.042], [0.25, 7.7, 16.16], [-4.277, 4.957, 16.17], [-1.168, 4.954, 16.174], [3.32, 7.719, 16.194], [1.61, 10.484, 16.198], [-2.886, 7.7, 16.201], [-1.487, 10.48, 16.218], [0.544, 2.16, 16.217], [-6.023, 7.702, 16.225], [-3.258, 13.253, 16.238], [1.936, 4.941, 16.231], [-4.634, 10.444, 16.238], [-3.093, 11.399, 18.439], [-1.35, 8.618, 18.424], [0.322, 5.902, 18.425], [-6.238, 11.408, 18.435], [-4.477, 8.615, 18.436], [-2.76, 5.864, 18.424], [-1.04, 3.126, 18.429], [-7.628, 8.644, 18.434], [-1.694, 14.172, 18.435], [0.024, 11.434, 18.428], [1.727, 8.64, 18.425], [-4.858, 14.213, 18.439], [-3.247, 13.248, 20.642], [-1.51, 10.475, 20.645], [0.216, 7.711, 20.657], [1.939, 4.944, 20.646], [-4.632, 10.475, 20.641], [-2.895, 7.705, 20.652], [-1.172, 4.943, 20.656], [0.556, 2.172, 20.648], [-6.017, 7.707, 20.646], [-4.281, 4.939, 20.654], [1.6, 10.48, 20.652], [3.326, 7.713, 20.654], [-4.763, 12.318, 21.858], [-3.029, 9.549, 21.863], [-1.298, 6.78, 21.878], [0.432, 4.01, 21.871], [-6.147, 9.548, 21.863], [-4.415, 6.78, 21.869], [-2.682, 4.009, 21.877], [-0.954, 1.242, 21.874], [-3.377, 15.086, 21.865], [-1.647, 12.316, 21.864], [0.087, 9.55, 21.875], [1.817, 6.778, 21.875], [-3.159, 11.387, 23.081], [-1.428, 8.62, 23.089], [0.306, 5.847, 23.092], [-6.27, 11.386, 23.083], [-4.542, 8.619, 23.083], [-2.812, 5.85, 23.092], [-1.078, 3.079, 23.092], [-7.655, 8.617, 23.086], [-1.774, 14.156, 23.084], [-0.044, 11.388, 23.089], [1.69, 8.618, 23.092], [-4.886, 14.153, 23.085], [-3.296, 13.221, 25.309], [-1.575, 10.458, 25.308], [0.161, 7.684, 25.31], [1.902, 4.908, 25.31], [-4.681, 10.454, 25.308], [-2.958, 7.691, 25.309], [-1.221, 4.915, 25.31], [0.52, 2.141, 25.309], [-6.064, 7.686, 25.308], [-4.342, 4.919, 25.309], [1.548, 10.454, 25.309], [3.287, 7.679, 25.309], [-3.159, 11.384, 27.533], [-1.43, 8.615, 27.529], [0.305, 5.845, 27.528], [-6.271, 11.383, 27.534], [-4.543, 8.616, 27.535], [-2.812, 5.848, 27.527], [-1.078, 3.075, 27.525], [-7.655, 8.614, 27.532], [-1.773, 14.156, 27.531], [-0.044, 11.385, 27.525], [1.69, 8.613, 27.526], [-4.886, 14.153, 27.532], [-4.76, 12.314, 28.754], [-3.03, 9.545, 28.754], [-1.298, 6.775, 28.746], [0.432, 4.006, 28.747], [-6.145, 9.546, 28.758], [-4.413, 6.776, 28.751], [-2.683, 4.006, 28.74], [-0.952, 1.235, 28.745], [-3.376, 15.085, 28.752], [-1.644, 12.314, 28.746], [0.085, 9.542, 28.742], [1.816, 6.776, 28.747], [-3.242, 13.244, 29.967], [-1.511, 10.474, 29.963], [0.215, 7.705, 29.966], [1.945, 4.938, 29.967], [-4.629, 10.476, 29.975], [-2.897, 7.703, 29.969], [-1.171, 4.935, 29.962], [0.557, 2.168, 29.967], [-6.014, 7.703, 29.971], [-4.282, 4.932, 29.962], [1.598, 10.474, 29.955], [3.329, 7.705, 29.967], [-3.08, 11.424, 32.19], [-1.371, 8.65, 32.192], [0.341, 5.866, 32.19], [-6.246, 11.431, 32.182], [-4.486, 8.636, 32.184], [-2.768, 5.851, 32.187], [-1.072, 3.098, 32.182], [-7.616, 8.64, 32.178], [-1.706, 14.165, 32.192], [0.015, 11.398, 32.193], [1.722, 8.664, 32.186], [-4.834, 14.172, 32.187]]}, "structure_relaxed_in_r2scan": {"lattice_angstrom": [[4.154, 8.308, 0.0], [-8.308, 8.308, 0.0], [5.525, 0.167, 48.368]], "species": ["Nb", "Nb", "Nb", "Nb", "Nb", "Nb", "Nb", "Nb", "Nb", "Nb", "Nb", "Nb", "C", "C", "C", "C", "C", "C", "C", "C", "C", "C", "C", "C", "Nb", "Nb", "Nb", "Nb", "Nb", "Nb", "Nb", "Nb", "Nb", "Nb", "Nb", "Nb", "As", "As", "As", "As", "As", "As", "In", "Nb", "Nb", "In", "In", "Ga", "Ga", "Ga", "Ga", "Ga", "Ga", "As", "As", "As", "As", "As", "As", "In", "In", "In", "In", "In", "In", "As", "As", "As", "As", "As", "As", "Ga", "Ga", "Ga", "Ga", "Ga", "Ga", "As", "As", "As", "As", "As", "As", "In", "In", "In", "In", "In", "In", "As", "As", "As", "As", "As", "As", "Ga", "Ga", "Ga", "Ga", "Ga", "Ga", "As", "As", "As", "As", "As", "As", "In", "In", "In", "In", "In", "In", "As", "As", "As", "As", "As", "As", "Ga", "Ga", "Ga", "Ga", "Ga", "In", "Ga", "As", "As", "As", "As", "As", "As", "Nb", "Nb", "Nb", "Nb", "Nb", "Nb", "Nb", "Nb", "Nb", "Nb", "Nb", "Nb", "C", "C", "C", "C", "C", "C", "C", "C", "C", "C", "C", "C", "Nb", "Nb", "Nb", "Nb", "Nb", "Nb", "Nb", "Nb", "Nb", "Nb", "Nb", "Nb", "Al", "Al", "Al", "Al", "Al", "Al", "Al", "Al", "Al", "Al", "Al", "Al", "Nb", "Nb", "Nb", "Nb", "Nb", "Nb", "Nb", "Nb", "Nb", "Nb", "Nb", "Nb", "C", "C", "C", "C", "C", "C", "C", "C", "C", "C", "C", "C", "Nb", "Nb", "Nb", "Nb", "Nb", "Nb", "Nb", "Nb", "Nb", "Nb", "Nb", "Nb", "Al", "Al", "Al", "Al", "Al", "Al", "Al", "Al", "Al", "Al", "Al", "Al", "Nb", "Nb", "Nb", "Nb", "Nb", "Nb", "Nb", "Nb", "Nb", "Nb", "Nb", "Nb", "C", "C", "C", "C", "C", "C", "C", "C", "C", "C", "C", "C", "Nb", "Nb", "Nb", "Nb", "Nb", "Nb", "Nb", "Nb", "Nb", "Nb", "Nb", "Nb", "Al", "Al", "Al", "Al", "Al", "Al", "Al", "Al", "Al", "Al", "Al", "Al"], "cartesian_positions_angstrom": [[-2.582, 13.056, -13.957], [-5.313, 7.539, -13.955], [-0.841, 10.317, -13.961], [-4.263, 15.837, -13.954], [-1.852, 2.028, -14.0], [-3.94, 10.29, -13.913], [-2.217, 7.544, -13.947], [-3.576, 4.776, -13.953], [-5.652, 13.066, -13.934], [0.913, 7.547, -13.98], [-7.025, 10.31, -13.925], [-0.454, 4.79, -13.966], [-6.826, 6.588, -12.777], [-0.962, 12.137, -12.756], [-3.719, 6.601, -12.736], [-2.331, 9.35, -12.698], [-0.24, 1.073, -12.741], [-5.454, 9.338, -12.682], [2.54, 6.577, -12.737], [-4.062, 12.118, -12.676], [0.771, 9.424, -12.786], [-0.612, 6.633, -12.767], [-1.971, 3.88, -12.744], [1.145, 3.851, -12.705], [-5.251, 5.64, -11.578], [2.351, 8.483, -11.65], [-4.141, 13.955, -11.464], [-6.95, 8.364, -11.493], [-0.422, 2.895, -11.581], [-3.802, 8.404, -11.457], [0.673, 11.202, -11.557], [-2.438, 11.187, -11.468], [-0.736, 8.45, -11.506], [-2.08, 5.75, -11.501], [-5.572, 11.179, -11.452], [1.002, 5.707, -11.528], [-6.585, 6.675, -9.464], [-1.93, 1.957, -9.587], [-5.873, 13.007, -9.6], [-0.665, 10.414, -9.481], [-3.984, 10.298, -9.391], [-0.559, 6.057, -9.289], [-3.788, 5.928, -9.097], [-2.189, 12.455, -8.899], [-2.1, 8.339, -9.022], [-7.439, 10.336, -9.059], [3.102, 7.371, -9.185], [-0.063, 12.514, -7.106], [-4.08, 8.037, -7.266], [-4.442, 12.597, -7.485], [0.097, 0.207, -7.176], [-0.065, 4.126, -7.554], [0.11, 8.3, -7.467], [-2.199, 12.435, -5.932], [-6.125, 8.288, -5.924], [1.95, 4.182, -5.944], [2.098, 8.345, -5.911], [-2.064, 4.127, -5.983], [-1.972, 8.322, -5.931], [-2.077, 10.385, -4.323], [-2.077, 14.54, -4.323], [-6.231, 10.385, -4.323], [2.077, 6.231, -4.323], [2.077, 10.385, -4.323], [-2.077, 6.231, -4.323], [0.0, 10.385, -2.726], [-4.154, 6.231, -2.726], [-4.154, 10.385, -2.726], [-4.154, 14.54, -2.726], [0.0, 2.077, -2.726], [0.0, 6.231, -2.726], [0.0, 12.462, -1.363], [-4.154, 8.308, -1.363], [-4.154, 12.462, -1.363], [0.0, 0.0, -1.363], [0.0, 4.154, -1.363], [0.0, 8.308, -1.363], [-2.077, 12.462, 0.0], [-6.231, 8.308, 0.0], [2.077, 4.154, 0.0], [2.077, 8.308, 0.0], [-2.077, 4.154, 0.0], [-2.077, 8.308, 0.0], [-2.077, 10.385, 1.597], [-2.077, 14.54, 1.597], [-6.231, 10.385, 1.597], [2.077, 6.231, 1.597], [2.077, 10.385, 1.597], [-2.077, 6.231, 1.597], [0.0, 10.385, 3.195], [-4.154, 6.231, 3.195], [-4.154, 10.385, 3.195], [-4.154, 14.54, 3.195], [0.0, 2.077, 3.195], [0.0, 6.231, 3.195], [0.0, 12.462, 4.557], [-4.154, 8.308, 4.557], [-4.154, 12.462, 4.557], [0.0, 0.0, 4.557], [0.0, 4.154, 4.557], [0.0, 8.308, 4.557], [-2.096, 12.445, 5.912], [-6.241, 8.32, 5.931], [2.061, 4.192, 5.914], [2.109, 8.391, 5.912], [-2.056, 4.113, 5.962], [-2.09, 8.264, 5.866], [-2.065, 10.319, 7.45], [2.13, 6.311, 7.47], [-6.311, 10.428, 7.508], [-6.225, 6.218, 7.504], [-1.998, 6.232, 7.513], [1.997, 10.382, 7.672], [-4.192, 10.289, 9.003], [-4.117, 5.993, 9.034], [0.077, 6.779, 9.054], [-4.155, 14.534, 9.126], [-0.126, 10.107, 9.178], [0.033, 2.357, 9.272], [0.287, 4.66, 10.083], [-4.37, 8.146, 10.142], [-4.069, 12.367, 10.312], [-0.082, 12.185, 10.411], [0.116, 8.263, 11.289], [3.293, 7.438, 11.398], [0.464, 1.87, 11.669], [2.229, 4.506, 11.708], [1.61, 10.649, 11.765], [-2.057, 12.452, 11.763], [-6.091, 7.679, 11.829], [-2.74, 7.943, 11.864], [-1.354, 4.928, 11.87], [1.651, 8.666, 13.638], [-0.07, 11.428, 13.725], [-2.769, 5.883, 13.758], [0.341, 5.789, 13.738], [-1.795, 14.17, 13.766], [-7.638, 8.575, 13.77], [-4.507, 8.623, 13.801], [-1.111, 3.067, 13.821], [-4.948, 14.1, 13.854], [-1.385, 8.654, 13.833], [-3.126, 11.354, 13.852], [-6.242, 11.341, 13.844], [-1.268, 6.796, 14.935], [-2.696, 4.004, 14.975], [-4.418, 6.807, 14.962], [1.838, 6.774, 14.957], [-0.965, 1.214, 14.972], [0.124, 9.596, 14.979], [-3.386, 15.056, 14.988], [0.452, 4.013, 14.979], [-6.156, 9.512, 15.022], [-2.988, 9.543, 15.043], [-1.668, 12.312, 15.038], [-4.751, 12.285, 15.035], [0.254, 7.705, 16.162], [-4.279, 4.955, 16.183], [-1.162, 4.954, 16.181], [3.327, 7.71, 16.187], [1.6, 10.495, 16.217], [-2.889, 7.703, 16.218], [-1.483, 10.484, 16.241], [0.538, 2.166, 16.212], [-6.027, 7.703, 16.231], [-3.256, 13.248, 16.233], [1.948, 4.916, 16.254], [-4.636, 10.442, 16.238], [-3.079, 11.417, 18.447], [-1.301, 8.629, 18.428], [0.364, 5.918, 18.428], [-6.195, 11.405, 18.441], [-4.449, 8.641, 18.444], [-2.719, 5.869, 18.431], [-0.991, 3.15, 18.43], [-7.591, 8.659, 18.434], [-1.672, 14.178, 18.438], [0.064, 11.461, 18.433], [1.775, 8.638, 18.427], [-4.794, 14.208, 18.441], [-3.251, 13.252, 20.651], [-1.515, 10.48, 20.64], [0.215, 7.713, 20.659], [1.936, 4.943, 20.642], [-4.638, 10.48, 20.649], [-2.899, 7.71, 20.648], [-1.174, 4.947, 20.655], [0.549, 2.175, 20.649], [-6.024, 7.709, 20.645], [-4.287, 4.946, 20.658], [1.594, 10.483, 20.644], [3.323, 7.713, 20.651], [-4.763, 12.315, 21.868], [-3.027, 9.543, 21.866], [-1.297, 6.776, 21.878], [0.433, 4.005, 21.872], [-6.146, 9.54, 21.868], [-4.413, 6.778, 21.873], [-2.682, 4.004, 21.875], [-0.954, 1.236, 21.872], [-3.377, 15.084, 21.872], [-1.643, 12.31, 21.872], [0.086, 9.548, 21.872], [1.82, 6.77, 21.874], [-3.153, 11.373, 23.09], [-1.421, 8.607, 23.096], [0.311, 5.834, 23.096], [-6.269, 11.375, 23.092], [-4.537, 8.606, 23.092], [-2.805, 5.837, 23.099], [-1.076, 3.064, 23.095], [-7.654, 8.606, 23.094], [-1.768, 14.145, 23.095], [-0.036, 11.374, 23.096], [1.695, 8.605, 23.096], [-4.883, 14.143, 23.095], [-3.335, 13.201, 25.311], [-1.607, 10.437, 25.31], [0.126, 7.661, 25.313], [1.858, 4.892, 25.312], [-4.72, 10.435, 25.312], [-2.989, 7.667, 25.312], [-1.255, 4.895, 25.312], [0.476, 2.126, 25.312], [-6.104, 7.668, 25.311], [-4.373, 4.898, 25.312], [1.514, 10.434, 25.312], [3.242, 7.665, 25.312], [-3.156, 11.375, 27.531], [-1.425, 8.605, 27.527], [0.307, 5.833, 27.529], [-6.269, 11.375, 27.534], [-4.54, 8.607, 27.531], [-2.808, 5.836, 27.529], [-1.076, 3.066, 27.526], [-7.654, 8.606, 27.53], [-1.769, 14.145, 27.529], [-0.041, 11.374, 27.525], [1.692, 8.602, 27.526], [-4.886, 14.144, 27.53], [-4.761, 12.313, 28.757], [-3.032, 9.545, 28.754], [-1.301, 6.774, 28.752], [0.43, 4.002, 28.753], [-6.148, 9.546, 28.757], [-4.415, 6.771, 28.753], [-2.686, 4.003, 28.748], [-0.956, 1.234, 28.748], [-3.377, 15.082, 28.752], [-1.647, 12.314, 28.751], [0.084, 9.54, 28.746], [1.814, 6.774, 28.752], [-3.251, 13.254, 29.976], [-1.519, 10.482, 29.971], [0.206, 7.711, 29.977], [1.938, 4.945, 29.975], [-4.639, 10.483, 29.984], [-2.907, 7.712, 29.973], [-1.179, 4.941, 29.974], [0.547, 2.172, 29.977], [-6.023, 7.713, 29.975], [-4.291, 4.938, 29.976], [1.59, 10.479, 29.965], [3.32, 7.713, 29.974], [-3.04, 11.429, 32.19], [-1.346, 8.667, 32.193], [0.386, 5.873, 32.197], [-6.212, 11.432, 32.182], [-4.451, 8.651, 32.187], [-2.737, 5.885, 32.191], [-1.032, 3.102, 32.188], [-7.585, 8.65, 32.187], [-1.676, 14.198, 32.193], [0.052, 11.406, 32.202], [1.777, 8.667, 32.189], [-4.807, 14.198, 32.19]]}}], "notes_on_the_results": {"notes": ["at electron barriers under 0.17 eV the Fermi level is inside r²SCAN's own conduction band, whose electrons may hold the barrier up", "the search could add or remove atoms at the chemical potentials given, as if from a reservoir, and the interface energy includes what that gained; had the two crystals been their only source, with pure elements left over or the alloy's proportions shifted, the same cells would give 1.61 J/m², or less if those elements reacted in turn", "along (001) this ordered alloy is a stack of pure planes, and the search tried only three of each face's four endings, so which parent compound's layer meets the contact, and a surplus of up to a plane, may come from that limit or from only a slight preference", "the calculated gap is 0.2 to 0.4 eV narrower than the measured one"]}, "run_times": ["structure search with the learned potential PET-MAD (276 atoms): 1,827 s on 16 vCPUs (AMD EPYC).", "r²SCAN relaxation in our DFT code (276 atoms): 490 s on 60 vCPUs (Intel Xeon).", "r²SCAN single point in our DFT code (276 atoms): 1,665 s on 60 vCPUs (Intel Xeon)."]}